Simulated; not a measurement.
{"formula": "CdZnTe2", "space_group": "P-4m2", "property": "point defect", "of": {"defect": "Tb on Cd's site"}, "method": {"name": "HSE06 supercell at one k-point, with the atoms held where r²SCAN+rVV10 left them after a search in PBEsol, and corrected for its size, with the 4f electrons of Tb held in the core, as many as Tb³⁺ has", "program": "VASP 6.6.1, with our DFT code for the band gap and the permittivities, and pydefect 0.10.1 for the correction", "known_error": "This sort of defect wasn't checked systematically, but donors' levels deeper than 0.1 eV were 0.3 eV from measured ones on average, and anion vacancies' 0.5 eV; any level at which the 4f shell of Tb gains or loses an electron is missing, and so is any charge that needs one."}, "notes": ["Charges from +1 to −3 were calculated, in a supercell of 48 atoms whose images lie 11.8 Å apart. There, at one mean-value k-point, away from Γ, VASP relaxed 18 defect structures with PBEsol, and then, with r²SCAN+rVV10, the best at each charge that the defect held. A relaxation stops, often at its first step in the second functional, once it is predicted to gain under 4 meV more in the first or 8 meV in the second, and that gain is counted. One that runs out of steps may have up to 50 meV left. The size correction (after Kumagai and Oba) uses a static permittivity of 10.4 to 10.6 by axis.", "The 4f electrons of Tb are held in the core, so any band edge, level or trapping that they would bring is left out.", "A DX centre isn't ruled out, since the search has missed that deep state of charge −1 in other such donors. Only the nearest neighbours are listed, so longer bonds may be left out.", "A shallow level's depth isn't the hybrid's own, since the model takes its mass and permittivity from the study in r²SCAN.", "The remaining notes are on the crystal's structure and ground state.", "The gap in r²SCAN+rVV10 is typically 20 to 30% too narrow, by our tests.", "With spin–orbit coupling a gap in r²SCAN+rVV10 is usually too narrow, so it needn't be nearer the real one than the gap without."], "values": {"host_band_gap_eV": 1.82, "stable_charges": [1, 0], "transition_levels": [{"charges": "+1/0", "above_valence_band_eV": 1.8, "below_conduction_band_eV": 0.01, "kind": "shallow donor"}]}, "structure": {"cell": {"a": 4.436, "c": 6.346}, "sites": [["Cd", "1a", 0, 0, 0], ["Zn", "1c", 0.5, 0.5, 0.5], ["Te", "2g", 0, 0.5, 0.2705]], "relaxed_in": "r²SCAN+rVV10", "starting_structure": "an ordered model of a disordered alloy, made by putting other elements into a structure from the Materials Project or the Crystallography Open Database and relaxing it with the learned potential PET-OMat"}, "ground_state": {"method": "r²SCAN+rVV10", "program": "our DFT code", "energy_above_hull_meV_per_atom": 12, "magnetic_order": "none"}, "notes_on_the_results": {"notes": ["VASP then ran HSE06 on four of the defect's structures and on the perfect cell, with the atoms held. Those are the states that were stable in r²SCAN or might become so, and the hybrid hasn't tested any other charge. The valence-band top is the perfect cell's highest level, moved by r²SCAN's step from its k-point to the true top, and the gap of 1.8 eV is HSE06's by our DFT code. These values leave out spin–orbit coupling, which narrows the ground state's gap by 0.27 eV.", "As the Fermi level rises through the gap, the defect's charge goes from +1 to 0. (+1/0) is shallow: no deeper state of its electron was found, and a hydrogen-like model with a calculated band mass of 0.12 free-electron masses binds it by roughly 0.015 eV. No negative state was found to be stable in the gap (though the crossing (+1/−1) lies only 0.25 eV inside the conduction band).", "Counting from the valence-band top, the study from r²SCAN+rVV10's energies, in the same gap, has (+1/0) shallow, about 0.015 eV from the conduction-band bottom by a hydrogen-like model.", "At a charge of +1, it has 4 Te at 2.93 Å, where Cd had 4 Te at 2.80 Å.", "The remaining notes are on the crystal's structure and ground state.", "Another structure of this formula, one from the Materials Project in space group I-42d, lies 8 meV per atom below the crystal."]}, "run_times": {"this_property": ["Our DFT code, r²SCAN single point, 2 runs (4 atoms): 5 s (72 k-points) and 7 s (294 k-points) on 4 vCPUs (AMD EPYC).", "Our DFT code, r²SCAN single point with band energies, 3 runs (4 atoms): from 4 s (72 k-points, bands at 13 k-points) to 10 s (72 k-points, bands at 66 k-points) on 4 vCPUs (AMD EPYC), summing to 18 s.", "Our DFT code, HSE06 single point with band energies (4 atoms, 108 k-points, bands at 2 k-points): 22 s on 16 vCPUs (Intel Xeon).", "Our DFT code, r²SCAN DFPT Γ-point phonons, permittivity and Born charges with their ground state (4 atoms, 245 k-points, 700-point k-mesh for the density and further k-points of its own for the field's response): 1.8 min on 4 vCPUs (Intel Xeon Platinum 8375C).", "pydefect, finite-size charge corrections, 27 runs: 1 to 3 s each on 4 vCPUs, summing to 57 s.", "Its runs, timed or not, include those on the perfect crystal, and the semilocal search for the defect's structures."]}}